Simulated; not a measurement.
{"formula": "KGd(SeO4)2", "space_group": "P-3m1", "property": "magnetic ordering temperature, exchange couplings and magnons", "method": {"name": "r²SCAN fit to collinear orders' energies, with a classical Monte Carlo", "program": "The DFT code and UppASD 6.0.2", "known_error": "Our tests had too few crystals with such spins to give its error."}, "notes": ["These values belong to the calculated collinear order, which may well not be the real one, and another order would have others.", "The couplings are from the energies of collinear orders, with the relaxed crystal held. 6 runs were made, in cells of up to 24 atoms. The k-meshes have 24 to 36 points.", "The model leaves out anisotropy, which can hold a collinear order against a small gain.", "The Curie–Weiss temperature is much rougher than an ordering temperature, and can have the wrong sign where couplings compete.", "A coupling's neighbours are the number of such pairs that an atom of its first site has, on average.", "With the same couplings, quantum spins S would have mean-field and Curie–Weiss temperatures (S + 1)/S times as large as these classical ones.", "The model leaves out the spins' dipolar energy, which matters where they order at a few kelvin.", "The remaining notes are on the crystal's structure and ground state.", "The gap in r²SCAN is typically 20 to 30% too narrow, by our tests.", "r²SCAN can choose the wrong magnetic order, or give one to a crystal that really has none."], "caution": "Some of these results are doubtful; see the notes after them.", "values": {"curie_temperature_K": null, "mean_field_temperature_K": null, "curie_weiss_temperature_K": -0.63, "model_keeps_the_order": false, "magnon_bandwidth_meV": null, "mean_spins_with_what_they_induce_μB": {"Gd": 7.0}, "chief_couplings": [{"pair": "Gd–Gd", "distance_Å": 5.68, "neighbours": 6, "J_meV": -0.03}]}, "structure": {"cell": {"a": 5.682, "c": 7.596}, "sites": [["K", "1a", 0, 0, 0], ["Gd", "1b", 0, 0, 0.5], ["Se", "2d", "1/3", "2/3", 0.2304], ["O", "2d", "1/3", "2/3", 0.0185], ["O", "6i", 0.1771, 0.8229, 0.3093]], "relaxed_in": "r²SCAN", "starting_structure": "a calculated one, made by putting other elements into a structure from the Materials Project or the Crystallography Open Database and relaxing it with the learned potential PET-OMat"}, "ground_state": {"method": "r²SCAN", "program": "dft", "energy_above_hull_meV_per_atom": 0, "magnetic_order": "ferromagnetic", "kind_of_order_is_decided_in_this_method": false}, "notes_on_the_results": {"notes": ["They are fitted to E = −Σ J e·e over pairs of unit vectors, so a positive J favours parallel spins. There are 2 couplings, out to 7.6 Å, which take in those of longer bonds. Of the couplings, 1 is too small to tell from none, and taken as none. The fit misses the energies by 0.00 meV per spin, where those energies span 0.11 meV per spin. One of the orders lies 0.11 meV per spin below the calculated order.", "All of one atom's couplings add up to: Gd −0.16 meV.", "Cooled in UppASD, the model ends in a spiral or canted state, 0.12 meV per spin below this order. In that state the Gd–Gd pairs at 5.68 Å that are parallel in this order have a mean cosine of −0.50.", "In a classical Monte Carlo (UppASD) the cooled state orders at 0.10 K, against 0.32 K in mean field. Since that state isn't the collinear order that was calculated, neither of its temperatures is given as a value. In one direction its order has next to no stiffness, since its layers or chains are hardly coupled or since couplings cancel, and a lone layer or chain of such spins never quite orders. So the Monte Carlo's figure is only an estimate: the temperature at which the order spreads across the finite sample that was simulated, or across one of its layers. Whether and where the real crystal orders would depend on its anisotropy and on quantum fluctuations, which are left out.", "The remaining notes are on the crystal's structure and ground state.", "The crystal's relaxation began in space group P321 with 12 atoms in the primitive cell, and ended within 0.03 Å of the higher symmetry of space group P-3m1.", "The magnetic order is undecided, since the lowest states are too close to rank with confidence.", "The gap depends on the order: in r²SCAN and on the same k-points, another state, with opposed spins and no net moment, has a gap that is 0.11 eV wider."]}, "run_times": {"this_property": ["r²SCAN single point, 6 runs (24 atoms, spin-polarised): from 36 s (36 k-points) to 49 s (24 k-points) on 4 vCPUs (Intel Xeon), summing to 4.2 min.", "UppASD, classical Heisenberg Monte Carlo temperature scan with the model's ground state (1 spin and 3 couplings per cell, supercells of some thousands of spins): 51 s on 16 vCPUs (AMD EPYC).", "Together these used 30 vCPU-minutes."]}}